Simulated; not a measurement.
{"formula": "Ba2ZnP2", "space_group": "Cmc2_1", "property": "piezoelectric response", "method": {"name": "r²SCAN+rVV10, from the Berry phases and stresses of strained cells, the Born charges and the vibrations at Γ, at 0 K, with the response to a field in r²SCAN", "program": "dft", "known_error": "In our tests of r²SCAN on three crystals like wurtzite, d₃₃ was 2 to 20% from the measured one, and a soft crystal's coefficients, or those whose electrons' and atoms' parts largely cancel, can be much further off."}, "notes": ["The coefficients are the independent ones of one domain, in Voigt's notation, with x along a and y in the plane of a and b. e is for a held strain, and d for a free crystal. Both change sign in the inverted crystal."], "caution": "The crystal's structure or ground state is in some doubt; see the notes after the results.", "structure": {"cell": {"a": 4.266, "b": 17.926, "c": 7.732}, "sites": [["Ba", "4a", 0, 0.0306, 0], ["Ba", "4a", 0, 0.2094, 0.3133], ["Zn", "4a", 0, 0.3827, 0.0971], ["P", "4a", 0, 0.1599, 0.7154], ["P", "4a", 0, 0.4253, 0.8046]], "relaxed_in": "r²SCAN+rVV10", "starting_structure": "a calculated one from the Open Quantum Materials Database"}, "values": {"largest_longitudinal_e_C_per_m2": 0.52, "largest_longitudinal_d_pC_per_N": 23.8, "largest_shear_d_pC_per_N": 42.5, "size_of_hydrostatic_d_pC_per_N": 1.3, "largest_longitudinal_g_mV_m_per_N": 140, "largest_thickness_coupling_k2_percent": 2.8, "largest_shear_thickness_coupling_k2_percent": 11.5, "largest_clamped_film_e31f_C_per_m2": 0.86, "largest_harvesting_figure_GPa": 5.0, "e_C_per_m2": {"e15": -0.05, "e24": -0.46, "e31": -0.16, "e32": -0.6, "e33": 0.41}, "d_pC_per_N": {"d15": -1.8, "d24": -21.8, "d31": 0.2, "d32": -25.3, "d33": 23.8}, "elastic_constants_GPa": {"C11": 99.3, "C12": 26.7, "C13": 20.8, "C22": 55.1, "C23": 32.9, "C33": 51.8, "C44": 21.3, "C55": 27.5, "C66": 34.4}}, "ground_state": {"method": "r²SCAN+rVV10", "program": "dft", "energy_above_hull_meV_per_atom": 31, "magnetic_order": "none"}, "notes_on_the_results": {"notes": ["The longitudinal e is largest in size along (x, y, z) = (0.00, 0.86, 0.52), at −0.52 C/m². Of that, +0.04 comes from the electrons with the atoms held, and −0.56 from the atoms' shifts, to which the vibration at 196 cm⁻¹ (80% P and 14% Zn, by kinetic energy) gives −0.35.", "A plate's most nearly longitudinal thickness vibration has a coupling k² of up to 2.8%, with the plate's normal along (x, y, z) = (0.00, 0.88, 0.48). Along it, the static permittivity with the cell held is 16.8, and the stiffness against stretching is 62 GPa. A shear thickness vibration's k² is up to 11.5%, with the normal along (x, y, z) = (0.00, 0.54, 0.84). Its motion is along (x, y, z) = (0.00, 0.78, −0.63), with an e of 0.47 C/m² in size and a stiffness at zero field of 11.7 GPa. The static permittivity along that normal is 16.5.", "In a film that its substrate holds in the plane, the transverse coefficient e₃₁,f, which is the charge on its faces for a stretch in the plane, is up to 0.86 C/m² in size, with the film's normal along c. With that normal, e₃₁,f is −0.86 C/m² for a stretch along (x, y, z) = (0.00, 1.00, 0.00), against −0.32 for one across that. Of the −0.86, −0.03 comes from the electrons with the atoms held, and −0.83 from the atoms' shifts. The harvesting figure e₃₁,f²/ε is up to 5.0 GPa, with the normal along c, where the film's relative permittivity is 16.7.", "In size, the largest longitudinal d is 23.8 pC/N, along c. The largest voltage coefficient g of a plate with electrodes on its faces, which is d over the free crystal's permittivity, both along its normal, is 140 mV m/N, along c. The largest shear coefficient of any cut is 42.5 pC/N in size, with the field along (x, y, z) = (0.00, 0.53, 0.85), and the shear in a plane that contains the field. The hydrostatic coefficient, which is the polarisation that an equal pressure on all sides gives, is 1.3 pC/N in size. For a field along the polar axis, in whichever sense gives the larger result, the least of the three principal strain coefficients is −23.8 pC/N.", "The remaining notes are on the crystal's structure and ground state.", "The crystal lies 31 meV per atom above another structure of this formula, one built by analogy with a form of Ba₂ZnAs₂, in space group Ibam.", "In r²SCAN+rVV10, a gap as narrow as this crystal's is often half the real one, or less."]}, "run_times": {"this_property": ["r²SCAN+rVV10 finite-difference Γ-point phonons with their ground state (10 atoms, 160 k-points): 3.2 min on 16 vCPUs (Intel Xeon).", "r²SCAN DFPT permittivity and Born charges with their ground state (10 atoms, 160 k-points, 1,080-point k-mesh for the density and further k-points of its own for the field's response): 3.0 min on 16 vCPUs (Intel Xeon).", "r²SCAN+rVV10 single point with Berry-phase polarisation, 7 runs (10 atoms, 726 k-points): 18 to 64 s each on 16 vCPUs, summing to 5.2 min.", "Together these used 3.0 vCPU-hours."]}}